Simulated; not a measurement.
{"formula": "FeMoN2", "space_group": "P6_3/mmc", "property": "band gap", "method": {"name": "HSE06, without phonons or spin–orbit coupling", "program": "dft", "known_error": "In our tests on 44 magnetic insulators of 3d metals, HSE06 missed the measured gap, mostly an edge of absorption, by 0.7 eV on average, and was usually too wide."}, "notes": ["HSE06's band edges were sought on its k-mesh, at points where the ground state's bands lie at or near their edges, and where its own levels pointed to a narrower gap. So a place that symmetry doesn't fix is usually taken from those bands, and is only rough.", "HSE06 can open a false gap in a magnetic chalcogenide, pnictide or intermetallic compound of V, Cr, Fe, Co or Ni that is really a metal, or make a real gap far too wide: in one of our tests three times the measured one.", "Coordinates of k are in the reciprocal axes of the conventional cell.", "The remaining notes are on the crystal's structure and ground state.", "r²SCAN can give a metal moments that are too large, or that the real one lacks, and can choose the wrong order."], "caution": "Some of these results are doubtful; see the notes after them.", "values": {"band_gap_eV": 0.89, "gap_type": "indirect", "valence_top_at": "A", "conduction_bottom_at": "near k = (0.17, 0.17, 0)", "least_direct_gap_eV": 1.53, "least_direct_gap_at": "A"}, "structure": {"cell": {"a": 2.865, "c": 10.928}, "sites": [["Fe", "2a", 0, 0, 0], ["Mo", "2b", 0, 0, 0.25], ["N", "4f", "1/3", "2/3", 0.1303]], "relaxed_in": "r²SCAN", "starting_structure": "a calculated one from the Open Quantum Materials Database"}, "ground_state": {"method": "r²SCAN", "program": "dft", "energy_above_hull_meV_per_atom": 0, "band_gap_eV": 0.0, "magnetic_order": "antiferromagnetic"}, "notes_on_the_results": {"notes": ["HSE06's state is the lower of two that were found with the d or f orbitals filled differently, by 62 meV per atom.", "The structure was relaxed as a metal's, since r²SCAN leaves it no gap.", "The remaining notes are on the crystal's structure and ground state.", "The Fe ions lie on a symmetry axis and, by a rough count from the net moment, may have their d level partly filled, and no run started from a Jahn–Teller distortion that alternates from ion to ion. So r²SCAN could have missed a gap that needs such a distortion, or an order of the orbitals or charges."]}, "run_times": {"this_property": ["HSE06 single point with band energies, 2 runs (8 atoms, 300 k-points, bands at 9 k-points, spin-polarised): 3.7 min each on 16 vCPUs.", "PBEsol+U single point, 4 runs (8 atoms, 50 k-points, spin-polarised): 6 to 18 s each on 4 vCPUs (AMD EPYC), summing to 38 s.", "PBEsol+U search for the lowest filling of the orbitals (8 atoms, 50 k-points, spin-polarised, light settings): 36 s on 4 vCPUs (AMD EPYC).", "PBEsol+U single point, 3 runs (8 atoms, 50 k-points, spin-polarised): 7 to 10 s each on 4 vCPUs (AMD EPYC), summing to 24 s.", "Together these used 2.1 vCPU-hours."]}}